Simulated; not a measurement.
{"formula": "SrRh2P2", "space_group": "P3_221", "property": "refractive index and optical absorption", "method": {"name": "r²SCAN by independent particles, moved to HSE06's gap, without excitons, local fields, phonons or spin–orbit coupling", "program": "our DFT code", "known_error": "In our tests on 54 crystals with direct gaps over 1.2 eV, it missed the refractive index measured below the gap by 3% on average, while Abbe numbers were about a quarter too high, and absorption near the edge was often only half the measured."}, "notes": ["The onsets share the error of HSE06's gap. In our tests on 13 compounds of Ru, Rh or Os without moments, to which it gave under 2.3 eV, HSE06's gap was always wider than the measured one, by 0.35 eV on average.", "Coordinates of k are in the reciprocal axes of the conventional cell."], "caution": "The crystal's structure or ground state is in some doubt; see the notes after the results.", "structure": {"cell": {"a": 6.732, "c": 7.057}, "sites": [["Sr", "3a", 0.4005, 0, "2/3"], ["Rh", "3a", 0.8722, 0, "2/3"], ["Rh", "3b", 0.4838, 0, "1/6"], ["P", "6c", 0.1195, 0.7817, 0.0415]], "relaxed_in": "r²SCAN", "starting_structure": "a calculated one from the Open Quantum Materials Database"}, "values": {"refractive_index_at_long_wavelengths": 5.96, "electronic_permittivity": 35.5, "refractive_index_at_589_nm": 3.52, "refractive_index_at_589_nm_by_polarisation": {"across c": 3.87, "along c": 2.72}, "birefringence_at_long_wavelengths": 0.441, "birefringence_at_589_nm": 1.15, "abbe_number": null, "onset_of_direct_absorption_at_1_per_μm_eV": 0.6, "onset_above_band_gap_eV": 0.17, "onset_of_direct_absorption_at_10_per_μm_eV": 0.69, "direct_absorption_at_589_nm_per_μm": 71, "efficiency_of_an_ideal_solar_cell_0.5_μm_thick_by_direct_absorption_percent": 10.1}, "ground_state": {"method": "r²SCAN", "program": "our DFT code", "energy_above_hull_meV_per_atom": 0, "magnetic_order": "none"}, "notes_on_the_results": {"notes": ["Every transition is moved up by 0.20 eV, which makes the least direct gap 0.60 eV, as in HSE06. The band gap in HSE06 is 0.43 eV, and without phonons nothing is absorbed between the two.", "The transition across r²SCAN's least direct gap, at a point near k = (0.21, 0, 0.09), is weak: its Kane energy 2|p|²/m is 0.39 eV, as a mean over polarisations (0.38 across c and 0.42 along c). No transition at that point up to 3.0 eV higher has a mean Kane energy of 1 eV. But absorption is strong just above that gap, so the transition across the least direct gap doesn't describe the edge.", "Up to 8 eV, the mean ε₂, smoothed by 0.1 eV, has a peak of 40 at 1.1 eV.", "Light of 589 nm lies above the direct gap, so the index there is the real part of a complex one, which we haven't tested and which can change fast with the wavelength. The mean index doesn't rise from 656 nm to 486, where it is 3.91 and 2.82, so it has no Abbe number.", "Sunlight (AM1.5G) offers 66.8 mA/cm² above the band gap of 0.43 eV, of which a film 500 nm thick on a mirror, with no reflection at its front, absorbs 62.4 by direct transitions. With only the radiative loss of a perfect absorber with that gap, a film's efficiency would be 10.1%.", "The remaining notes are on the crystal's structure and ground state.", "An estimate puts this formula's other structure higher. It rests on a stored DFT result in ABINIT's r²SCAN, shifted by a fit to the scale of our DFT code's r²SCAN. Only the shift depends on a structure that a learned potential relaxed.", "In r²SCAN, a gap as narrow as this crystal's is often half the real one, or less."]}, "run_times": {"this_property": ["Our DFT code, HSE06 single point with band energies, 3 runs (15 atoms, 4×4×4 k-mesh): from 53 s (bands at 5 k-points) to 70 s (bands at 15 k-points) on 16 vCPUs (AMD EPYC), summing to 3.1 min.", "Our DFT code, r²SCAN single point with independent-particle optics (15 atoms, 135 k-points, 181 bands, k·p interpolation between the k-points): 97 s on 4 vCPUs (AMD EPYC).", "Our DFT code, r²SCAN single point with independent-particle optics (15 atoms, 135 k-points, 1 k-point for the optics, 64 empty bands): 46 s on 4 vCPUs (AMD EPYC).", "Together these used 60 vCPU-minutes."]}}